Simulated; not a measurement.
{"formula": "Sr3CoRuO6", "space_group": "C2/c", "property": "lattice thermal conductivity", "of": {"temperature_K": 600}, "method": {"name": "the phonons' Boltzmann equation with three-phonon, four-phonon and isotope scattering but none by spins, and wave-like tunnelling between branches, on forces from r²SCAN+U", "program": "The DFT code, phono3py 4.13 and FourPhonon 1.3, with our own scripts for the force constants", "known_error": "In our test of r²SCAN near 300 K on 7 crystals with such strongly damped phonons, it was typically a factor of 1.4 from the measured value, and mostly too low. None of those was a metal or a magnet, or held hydrogen."}, "notes": ["The crystal is taken as perfectly ordered, and any mixing of its elements on one kind of site, as in a solid solution, would usually lower the conductivity, and greatly if their masses differ widely.", "The conductivity is a mean over directions, for the perfect lattice as it is at 0 K, whether or not that survives to this temperature.", "The force constants were fitted to the forces in 36 randomly displaced supercells, with Born charges found by perturbation theory with PBEsol+U, on the crystal as relaxed in that, with a U of 3.32 eV on Co and 3.5 eV on Ru.", "The strongest bonds set the cubic forces' share, which says little of a loosely held atom.", "The carriers' medians are weighted by the heat that each mode carries, and that of the free path needn't be the product of the other two. These medians follow whichever modes still carry the heat, so more scattering can raise them.", "Branches are counted from the lowest at each wavevector.", "The phonons' mesh has 250 wavevectors, and a listed mode's share of the heat is that of all its equivalent wavevectors together. The modes nearest Γ also stand for the longer waves that the mesh misses, so their shares, and those of the lowest frequencies, depend on the mesh. The four-phonon rates are sampled at random, so the lifetime and share of a mode that is scattered mostly that way can be far off.", "Tunnelling between branches is in the conductivity, and is left out of the shares of the heat and of the medians.", "The grains' walls are taken to scatter every phonon. The values by axis within one grain have the bulk crystal's tunnelling.", "An element's sites are numbered in the order in which the structure lists them.", "The heat capacity and the diffusivity too are the vibrations' alone.", "Wavevectors q are in the reciprocal axes of the conventional cell.", "The remaining notes are on the crystal's structure and ground state.", "r²SCAN+U can choose the wrong magnetic order, or give one to a crystal that really has none.", "With a U, an order of the d orbitals can distort a crystal far more than it really does."], "caution": "Some of these results are doubtful; see the notes after them.", "values": {"conductivity_W_per_m_K": 1.8, "conductivity_by_axis_W_per_m_K": {"a": 2.0, "b": 1.6, "c": 1.6}, "principal_conductivities_W_per_m_K": [1.6, 1.6, 2.1], "isotopically_pure_conductivity_W_per_m_K": 1.8, "conductivity_in_100_nm_grains_W_per_m_K": 1.6, "conductivity_by_axis_within_one_100_nm_grain_W_per_m_K": {"a": 1.8, "b": 1.4, "c": 1.5}, "frequency_below_which_heat_is_carried_in_100_nm_grains_cm-1": {"50%": 64, "90%": 200}, "percent_of_heat_by_the_lowest_three_branches_in_100_nm_grains": 72, "lattice_thermal_diffusivity_mm2_per_s": 0.61, "isochoric_heat_capacity_MJ_per_m3_K": 2.91, "heat_carriers": {"median_free_path_nm": 9.0, "median_speed_km_per_s": 3.1, "median_lifetime_ps": 2.5, "percent_of_heat_capacity_that_carries_half_the_heat": 0.61}, "frequency_below_which_heat_is_carried_cm-1": {"50%": 58, "90%": 179}, "percent_of_heat_by_frequency_cm-1": {"0 to 50": 42, "50 to 100": 37, "100 to 150": 8, "150 to 200": 6, "200 to 250": 2, "250 to 300": 1, "300 to 350": 1, "over 350": 5}, "percent_of_heat_by_branch": {"1": 19, "2": 32, "3": 25, "4": 2, "5": 1, "6": 0, "7 to 66": 20}, "modes_that_carry_the_most_heat": [{"branch": 3, "at": "q = (0, 1/5, 0)", "equivalent_wavevectors": 2, "frequency_cm-1": 40, "speed_km_per_s": 5.7, "lifetime_ps": 12, "percent_of_heat": 5.5}, {"branch": 3, "at": "q = (1/5, 0, 0)", "equivalent_wavevectors": 2, "frequency_cm-1": 43, "speed_km_per_s": 5.8, "lifetime_ps": 7.8, "percent_of_heat": 4.0}, {"branch": 2, "at": "q = (1/5, 1/5, 0)", "equivalent_wavevectors": 4, "frequency_cm-1": 36, "speed_km_per_s": 3.5, "lifetime_ps": 9.9, "percent_of_heat": 3.3}, {"branch": 2, "at": "q = (1/5, 0, 0)", "equivalent_wavevectors": 2, "frequency_cm-1": 24, "speed_km_per_s": 3.6, "lifetime_ps": 16, "percent_of_heat": 3.3}, {"branch": 3, "at": "q = (1/5, 1/5, 0)", "equivalent_wavevectors": 4, "frequency_cm-1": 58, "speed_km_per_s": 5.4, "lifetime_ps": 3.4, "percent_of_heat": 2.7}, {"branch": 2, "at": "q = (0, 0, 1/5)", "equivalent_wavevectors": 2, "frequency_cm-1": 35, "speed_km_per_s": 3.8, "lifetime_ps": 8.0, "percent_of_heat": 2.5}, {"branch": 2, "at": "q = (0, 1/5, 1/5)", "equivalent_wavevectors": 4, "frequency_cm-1": 41, "speed_km_per_s": 3.7, "lifetime_ps": 5.1, "percent_of_heat": 2.4}, {"branch": 2, "at": "q = (0, 1/5, 0)", "equivalent_wavevectors": 2, "frequency_cm-1": 22, "speed_km_per_s": 3.2, "lifetime_ps": 14, "percent_of_heat": 2.0}], "heat_capacity_weighted_anharmonic_linewidth_percent_of_frequency": 6.8, "cubic_forces_at_classical_thermal_displacements_percent_of_harmonic": 22, "four_phonon_percent_of_heat_carrying_phonons_scattering": 19, "tunnelling_percent_of_conductivity": 34}, "structure": {"cell": {"a": 9.116, "b": 9.638, "c": 6.794, "beta": 92.68}, "sites": [["Sr", "4e", 0, 0.1148, 0.25], ["Sr", "8f", 0.1832, 0.4323, 0.3897], ["Co", "4e", 0, 0.7637, 0.25], ["Ru", "4c", 0.25, 0.25, 0], ["O", "8f", 0.0695, 0.3484, 0.0544], ["O", "8f", 0.1224, 0.0868, 0.9082], ["O", "8f", 0.2145, 0.3141, 0.7142]], "relaxed_in": "r²SCAN+U (U = 2.3 eV on Co)", "starting_structure": "a calculated one from the Materials Project"}, "ground_state": {"method": "r²SCAN+U", "program": "dft", "energy_above_hull_meV_per_atom": 0, "magnetic_order": "antiferromagnetic"}, "notes_on_the_results": {"notes": ["The direction of the lowest principal value lies 17° from c.", "The forces are those of the antiferromagnetic state that was calculated, at 0 K. Its spins or orbitals then have less symmetry than the crystal, so the fit averages the force constants over their domains, and misses the harmonic forces by 0.7%. Heat that the spins carry is left out, and so is their scattering of phonons. That scattering would lower the lattice's part, above all where the spins are disordered. In our test at 300 K, MnF₂, MnO and MnTe, and NiO and Fe₂O₃ with a U, came out at 0.7 to 1.4 times their measured conductivities, but Cr₂O₃ at 3.4 times.", "The conductivity would be 17% higher without four-phonon scattering, and unchanged in the relaxation-time approximation.", "Our own correction for the longest sound waves, which phono3py's mesh samples poorly, gives 11% of the conductivity.", "Tunnelling isn't calculated again for the mean values without four-phonon scattering, with one isotope of each element and in grains, but is held at 0.60 W/(m K).", "By the fitted force constants, the lowest optical mode at Γ is 102 cm⁻¹, with 57% of its kinetic energy on Co and 37% on Sr (20% on Sr1 and 17% on Sr2); and the lowest mode of the waves that double the cell, at q = (1/2, 1/2, 0), is 69 cm⁻¹, with 52% of its kinetic energy on Sr (28% on Sr1 and 24% on Sr2), 21% on Co, 14% on O and 13% on Ru.", "At 600 K its phonons are strongly damped. Heat then also shifts their frequencies, which is left out, and can change the value by a third or more.", "A separate calculation of its harmonic spectrum, by frozen waves, found no imaginary mode at its own wavevectors.", "The remaining notes are on the crystal's structure and ground state.", "The crystal's relaxation began in space group R-3c with 22 atoms in the primitive cell, and didn't keep that symmetry.", "The crystal has moments on Ru, which has no U, and in our tests on such compounds the gap in r²SCAN+U was typically a third of HSE06's.", "The ground state leaves out spin–orbit coupling, which is strong on Ru, and can change or remove the moments, and with them the order and any gap."]}, "run_times": {"this_property": ["Drawing of randomly displaced supercells: 4 s on 4 vCPUs (Intel Xeon).", "r²SCAN+U single point, 38 runs (spin-polarised): from 2.4 min (132 atoms, 4 k-points) to 13 min (220 atoms, 6 k-points) on 16 vCPUs (AMD EPYC), summing to 3.7 h.", "r²SCAN+U single point, 2 runs (220 atoms, 9 k-points, spin-polarised): 12 to 16 min each on 32 vCPUs (AMD EPYC).", "PBEsol+U single point, 3 runs (44 atoms, spin-polarised): from 17 s (16 k-points) to 66 s (64 k-points) on 16 vCPUs (AMD EPYC), summing to 1.7 min.", "PBEsol+U search for the lowest filling of the orbitals (44 atoms, 6 k-points, spin-polarised, light settings): 8.4 min on 4 vCPUs (AMD EPYC).", "PBEsol+U relaxation (44 atoms, 16 k-points, spin-polarised, 7 steps): 42 s on 16 vCPUs (AMD EPYC).", "PBEsol+U single point with band energies, 2 runs (44 atoms, 64 k-points, spin-polarised): 70 s (bands at 45 k-points) and 2.0 min (bands at 84 k-points) on 16 vCPUs (AMD EPYC).", "PBEsol+U DFPT permittivity and Born charges with their ground state (44 atoms, 40 k-points, 48-point k-mesh for the field's response in a reduced basis, spin-polarised): 15 min on 32 vCPUs (AMD EPYC).", "phono3py and FourPhonon, phonon Boltzmann transport with three-phonon scattering and randomly sampled four-phonon processes, after a fit of force constants to given forces (22 atoms, 250 three-phonon q-points): 4.5 min on 16 vCPUs (Intel Xeon).", "Together these used 86 vCPU-hours."]}}